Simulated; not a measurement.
{"formula": "NaF", "space_group": "Fm-3m", "property": "relaxed structure and ground state", "method": {"name": "vdW-DF-cx", "program": "VASP 6.6.1", "in_general": "The crystal is relaxed with density functional theory in VASP, a plane-wave PAW code, using vdW-DF-cx, a nonlocal van der Waals functional, with spin. DFT starts from a learned potential's guess (PET-MAD or PET-OMat) where that lies near the starting structure, and from the starting structure too where the guess goes far. A few collinear magnetic orders are tried wherever a moment survives, and the relaxation keeps the starting symmetry unless such an order lowers it. All this is at 0 K, for perfectly ordered crystals, without zero-point energy, spin–orbit coupling or a Hubbard U. VASP gives the energies, forces and stresses, and our own optimiser moves the atoms and the cell, with the stress corrected for the finite cutoff."}, "structure": {"cell": {"a": 4.688}, "sites": [["Na", "4a", 0, 0, 0], ["F", "4b", 0.5, 0.5, 0.5]], "relaxed_in": "vdW-DF-cx", "starting_structure": "a measured one from the Crystallography Open Database", "before_relaxation": {"space_group": "Fm-3m", "cell": {"a": 4.634}, "sites": [["Na", "4a", 0, 0, 0], ["F", "4b", 0.5, 0.5, 0.5]]}}, "values": {"volume_Å3_per_atom": 12.88, "density_g_per_cm3": 2.71, "formation_energy_eV_per_atom": -2.779, "band_gap_eV": 6.38, "least_direct_gap_eV": 6.38, "magnetic_order": "none"}, "measured": ["Measured at 303 K: a = 4.634 Å (Deshpande, Acta Crystallographica, 1961; COD 9007457). The relaxed volume is 3.5% larger."], "notes_on_the_results": {"notes": ["Relaxed NaF: space group Fm-3m, 2 atoms in the primitive cell, 12.88 Å³ per atom, 2.71 g/cm³", "Neighbours: Na has 6 F at 2.34 Å [NaF₆ octahedron]. F has 6 Na at 2.34 Å. The shortest Na–Na distance is 3.31 Å.", "Formation energy: −2.779 eV per atom, from bcc Na (space group Im-3m) and F₂ molecules.", "Magnetism: no moments survive from a start with parallel spins.", "Band gap (vdW-DF-cx): 6.38 eV, direct, at Γ."]}, "run_times": {"this_calculation": ["VASP, vdW-DF-cx single point, 2 runs (2 atoms): 9 s (6×6×6 k-mesh, spin-polarised, light settings) and 12 s (9×9×9 k-mesh) on 16 vCPUs (AMD EPYC).", "The learned potential PET-OMat, finite-difference Hessian to precondition DFT's relaxation (2 atoms): 9 s on 4 vCPUs (AMD EPYC).", "VASP, vdW-DF-cx relaxation (2 atoms, 6×6×6 k-mesh, 4 steps): 15 s on 16 vCPUs (AMD EPYC).", "VASP, vdW-DF-cx single point with band energies (2 atoms, 7×7×7 k-mesh, bands at 85 k-points): 13 s on 16 vCPUs (AMD EPYC).", "Together these used 14 vCPU-minutes."]}}